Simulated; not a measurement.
{"formula": "Ba3SrGe2O8", "space_group": "P-3m1", "property": "electronic permittivity and Born charges", "method": {"name": "HSE06 perturbation theory, with the ions held, on the structure from r²SCAN", "program": "dft", "known_error": "In our tests of HSE06 on 19 crystals without moments, the electronic permittivity was typically 2% from the measured one, and at worst 35% too low."}, "notes": ["The indices and the reflectance, at normal incidence, hold well below the gap and above the vibrations, and the polarisability is by Clausius and Mossotti's relation. A single permittivity is a mean over directions, and the single index and the reflectance follow from the mean electronic permittivity. The principal indices are listed lowest first, and the birefringence is their spread.", "Tensors have x along a and y in the plane of a and b, and a Born tensor is that of the atom at its site's listed position, with a row for each direction of the field. An element's sites are numbered in the structure's order.", "The remaining notes are on the crystal's structure and ground state.", "The gap in r²SCAN is typically 20 to 30% too narrow, by our tests."], "caution": "Some of these results are doubtful; see the notes after them.", "structure": {"cell": {"a": 5.999, "c": 7.609}, "sites": [["Ba", "1a", 0, 0, 0], ["Ba", "2d", "1/3", "2/3", 0.3351], ["Sr", "1b", 0, 0, 0.5], ["Ge", "2d", "1/3", "2/3", 0.794], ["O", "2d", "1/3", "2/3", 0.0207], ["O", "6i", 0.1771, 0.8229, 0.7026]], "relaxed_in": "r²SCAN", "starting_structure": "a calculated one from the Alexandria database"}, "values": {"electronic_permittivity": 3.25, "refractive_index": 1.8, "principal_refractive_indices": [1.777, 1.777, 1.852], "birefringence": 0.075, "reflectance_below_the_gap": 0.082, "electronic_polarisability_Å3_per_formula_unit": 24.3, "electronic_permittivity_tensor": [[3.16, 0, 0], [0, 3.16, 0], [0, 0, 3.43]], "born_charges_e": [{"site": "Ba1", "mean": 2.68, "tensor": [[2.61, 0, 0], [0, 2.61, 0], [0, 0, 2.83]]}, {"site": "Ba2", "mean": 2.72, "tensor": [[2.5, 0, 0], [0, 2.5, 0], [0, 0, 3.17]]}, {"site": "Sr", "mean": 2.68, "tensor": [[2.57, 0, 0], [0, 2.57, 0], [0, 0, 2.89]]}, {"site": "Ge", "mean": 3.08, "tensor": [[2.99, 0, 0], [0, 2.99, 0], [0, 0, 3.27]]}, {"site": "O1", "mean": -2.07, "tensor": [[-1.48, 0, 0], [0, -1.48, 0], [0, 0, -3.24]]}, {"site": "O2", "mean": -2.14, "tensor": [[-2.37, 0.3, -0.31], [0.3, -2.02, 0.18], [-0.26, 0.15, -2.02]]}]}, "ground_state": {"method": "r²SCAN", "program": "dft", "energy_above_hull_meV_per_atom": 36, "magnetic_order": "none"}, "notes_on_the_results": {"notes": ["The structure's stability wasn't tested in HSE06. In r²SCAN a vibration at Γ is imaginary, at 62i cm⁻¹."]}, "run_times": {"this_property": ["HSE06 single point (14 atoms, 18 k-points): 12 s on 16 vCPUs (Intel Xeon).", "HSE06 DFPT permittivity and Born charges with their ground state (14 atoms, 18 k-points, further k-points of its own for the field's response): 87 s on 16 vCPUs (Intel Xeon).", "Together these used 26 vCPU-minutes."]}}